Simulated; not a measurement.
{"formula": "BiMnVO5", "space_group": "P-1", "property": "core-level binding energy in X-ray photoemission", "of": {"line": "V 2p3/2"}, "method": {"name": "r²SCAN+U (U = 1.7 eV on Mn and 1 eV on V) without the valence electrons' spin–orbit coupling, with a core electron taken out of one atom in a supercell of 64 atoms, and the valence electrons relaxed (ΔSCF)", "program": "dft", "known_error": "We have set no line with a U against a measurement. Without one, r²SCAN's own energies in crystals with a gap were usually too high, by up to 1.3 eV for a 1s line and 3.8 for others."}, "notes": ["The spins were started in the crystal's antiferromagnetic order.", "Counted from the valence band's top, an energy tells as much of that top as of the atom's charge, and a spectrum that is counted from the Fermi level would lie higher.", "The energies are the calculation's own, with no measured line to set their scale. In the supercell, the DFT code's search for a lower state of the electrons was off. Satellites, vibrations and surfaces are left out.", "The remaining notes are on the crystal's structure and ground state.", "In our tests on oxides, the gap in r²SCAN with a U missed measured ones by 0.5 eV on average, and was about as often too wide as too narrow.", "r²SCAN+U can choose the wrong magnetic order, or give one to a crystal that really has none."], "values": {"binding_energy_from_the_valence_band_top_eV": 517.68, "counted_from": "the valence band's top"}, "structure": {"cell": {"a": 5.371, "b": 6.926, "c": 7.005, "alpha": 109.93, "beta": 107.81, "gamma": 96.54}, "sites": [["Bi", "2i", 0.0987, 0.2582, 0.0351], ["Mn", "2i", 0.3275, 0.868, 0.7252], ["V", "2i", 0.341, 0.3195, 0.6152], ["O", "2i", 0.0916, 0.2828, 0.3714], ["O", "2i", 0.2229, 0.1602, 0.7293], ["O", "2i", 0.2636, 0.9994, 0.0506], ["O", "2i", 0.3818, 0.7438, 0.4253], ["O", "2i", 0.4311, 0.5851, 0.7892]], "relaxed_in": "r²SCAN+U (U = 1.7 eV on Mn and 1 eV on V)", "starting_structure": "a calculated one from the Materials Project"}, "ground_state": {"method": "r²SCAN+U", "program": "dft", "energy_above_hull_meV_per_atom": 0, "magnetic_order": "antiferromagnetic"}, "notes_on_the_results": {"notes": ["The same calculation in plain r²SCAN gives 517.75 eV.", "The hole leaves the supercell charged. The DFT code adds 0.41 eV for its periodic images, with the electrons' permittivity of 4.6 to 5.5 that it gives in PBEsol+U."]}, "run_times": {"this_property": ["r²SCAN+U single point (32 atoms, 16 k-points, spin-polarised): 10 s on 16 vCPUs (AMD EPYC).", "PBEsol+U DFPT permittivity and Born charges with their ground state (32 atoms, 48 k-points, further k-points of its own for the field's response, spin-polarised): 2.7 min on 16 vCPUs (AMD EPYC).", "pydefect, image-charge correction: 2 s on 4 vCPUs (AMD EPYC).", "r²SCAN+U ΔSCF core-level binding energy from a ground state and a core-hole run (64 atoms, 8 k-points, spin-polarised): 3.5 min on 16 vCPUs (AMD EPYC).", "r²SCAN single point (32 atoms, 16 k-points, spin-polarised): 11 s on 16 vCPUs (Intel Xeon).", "r²SCAN ΔSCF core-level binding energy from a ground state and a core-hole run (64 atoms, 8 k-points, spin-polarised): 3.5 min on 16 vCPUs (AMD EPYC).", "Together these used 2.7 vCPU-hours."]}}